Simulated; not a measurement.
{"formula": "V2O3F3", "space_group": "P1", "property": "orbital make-up of the electronic states", "method": {"name": "r²SCAN+U (U = 1 eV on V), with Löwdin's projections of the states", "program": "our DFT code", "known_error": "In our tests on eleven compounds of Cr to Ni, VASP's U, which acts on other orbitals than our DFT code's, gave the d states 1 to 9 points more of the valence edge, in one made the lowest empty state another band's, and moved the d states' centre up by up to 0.4 eV and the anion's p down by up to 0.6 in the five where those were compared, while another choice of orbitals often changes a share by 10 to 60% of itself."}, "notes": ["Our DFT code projects the states on free atoms' orbitals, made orthogonal by Löwdin's method, and our own script averages over energy, so counts and shares are approximate.", "A shell's centre is the mean energy of the middle 80% of its filled states, over all its element's atoms, and its marks are the means around their 10% and 90% points. Its count includes its share of the bonds, so a formally empty shell has one too.", "What a shell has below the lowest energy that is counted, as in the 2s bands of N, O and F, is left out, so its count can be short.", "Energies are from the valence-band top, and states are counted down to −12 eV. A shell may have gaps between its marks, so its centre is a mean and needn't be a level. Weight in a distant band can pull a mark far out, and the centre too.", "The U lowers the filled states of the shell that it acts on and raises the empty ones, so these figures depend on its size.", "The shares of the highest filled and the lowest empty state are means over any states that are degenerate with them. Those within 0.3 eV can differ, since a flatter band nearby can outweigh that state.", "The rest of the states lies in shells that aren't named, such as most elements' outer s, or in no orbital, as between the atoms. Most metals' empty p shells aren't projected on, so their neighbours' counts and shares take in part of that weight.", "The remaining notes are on the crystal's structure and ground state.", "r²SCAN+U can choose the wrong magnetic order, or give one to a crystal that really has none.", "A U can give moments to a compound with one d electron that really has none, as it does the metal SrVO₃, and VO₂, whose ions really pair."], "caution": "The crystal's structure or ground state is in some doubt; see the notes after the results.", "structure": {"cell": {"a": 5.112, "b": 5.297, "c": 8.991, "alpha": 71.49, "beta": 73.31, "gamma": 60.46}, "sites": [["V", "1a", 0, 0, 0], ["V", "1a", 0.233, 0.2343, 0.2661], ["V", "1a", 0.4582, 0.5222, 0.5121], ["V", "1a", 0.7149, 0.7778, 0.756], ["O", "1a", 0.1449, 0.205, 0.1158], ["O", "1a", 0.2767, 0.9183, 0.3959], ["O", "1a", 0.3091, 0.951, 0.8633], ["O", "1a", 0.3295, 0.3732, 0.4387], ["O", "1a", 0.6553, 0.6941, 0.6157], ["O", "1a", 0.8235, 0.8734, 0.9427], ["F", "1a", 0.16, 0.6023, 0.7008], ["F", "1a", 0.1886, 0.6685, 0.153], ["F", "1a", 0.6468, 0.1263, 0.1927], ["F", "1a", 0.7133, 0.1552, 0.6471], ["F", "1a", 0.7649, 0.409, 0.913], ["F", "1a", 0.8264, 0.4705, 0.3543]], "relaxed_in": "r²SCAN+U (U = 1 eV on V)", "starting_structure": "a calculated one from the Materials Project"}, "values": {"filled_shells": {"V 3d": {"electrons_per_atom": 2.8, "centre_eV": -4.09, "lower_mark_eV": -6.2, "upper_mark_eV": -0.5}, "O 2p": {"electrons_per_atom": 4.6, "centre_eV": -3.45, "lower_mark_eV": -5.5, "upper_mark_eV": -1.8}, "F 2p": {"electrons_per_atom": 5.6, "centre_eV": -4.77, "lower_mark_eV": -6.5, "upper_mark_eV": -2.9}}, "shares_within_0.3_eV_of_the_valence_band_top_percent": {"V 3d": 82, "F 2p": 12, "O 2p": 4, "the rest": 1}, "shares_within_0.3_eV_of_the_conduction_band_bottom_percent": {"V 3d": 75, "O 2p": 18, "F 2p": 4, "the rest": 3}, "shares_of_the_highest_filled_state_percent": {"V 3d": 80, "F 2p": 15, "O 2p": 4, "the rest": 1}, "shares_of_the_lowest_empty_state_percent": {"V 3d": 78, "O 2p": 16, "F 2p": 3, "the rest": 3}}, "ground_state": {"method": "r²SCAN+U", "program": "our DFT code", "energy_above_hull_meV_per_atom": 17, "magnetic_order": "antiferromagnetic"}, "notes_on_the_results": {"notes": ["The remaining notes are on the crystal's structure and ground state.", "The crystal's relaxation moved far from the starting structure.", "Another structure of this formula, one from the Materials Project in space group P1 too but with its atoms arranged differently, lies 5 meV per atom below the crystal.", "The electrons with a U may settle in several states, and this is the lowest that a search found in this cell."]}, "run_times": {"this_property": ["Our DFT code, r²SCAN+U single point with density of states (32 atoms, 45 k-points, 539-point k-mesh for the density of states, spin-polarised): 6.8 min on 16 vCPUs (Intel Xeon)."]}}